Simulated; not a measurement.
{"formula": "HgZnCl2", "space_group": "I4/mcm", "property": "band gap", "method": {"name": "HSE06, without phonons or spin–orbit coupling, but for the values that name the coupling", "program": "dft", "known_error": "In our tests on 27 semiconductors to which it gave under 1 eV, HSE06 missed the measured gap by 0.2 eV on average."}, "notes": ["The change that spin–orbit coupling makes to the gap is from HSE06 made self-consistent with it.", "Coordinates of k are in the reciprocal axes of the conventional cell."], "structure": {"cell": {"a": 9.008, "c": 6.069}, "sites": [["Hg", "4c", 0, 0, 0], ["Zn", "4b", 0, 0.5, 0.25], ["Cl", "8h", 0.134, 0.634, 0]], "relaxed_in": "r²SCAN+rVV10", "starting_structure": "a calculated one from the Alexandria database"}, "values": {"band_gap_eV": 0.89, "gap_type": "indirect", "valence_top_at": "Γ", "conduction_bottom_at": "zone-boundary point k = (0.5, 0.5, 0)", "least_direct_gap_eV": 1.1, "least_direct_gap_at": "zone-boundary point k = (0.5, 0.5, 0)", "band_gap_with_spin_orbit_eV": 0.85, "least_direct_gap_with_spin_orbit_eV": 1.05}, "ground_state": {"method": "r²SCAN+rVV10", "program": "dft", "energy_above_hull_meV_per_atom": 160, "band_gap_eV": 0.65, "band_gap_with_spin_orbit_eV": 0.61, "magnetic_order": "none"}, "run_times": {"this_property": ["HSE06 single point with band energies, 2 runs (8 atoms): 10 s (3×3×3 k-mesh, bands at 1 k-point) and 21 s (81 k-points, bands at 2 k-points) on 16 vCPUs (Intel Xeon).", "HSE06+SOC single point with band energies (8 atoms, 3×3×3 k-mesh, bands at 1 k-point): 40 s on 16 vCPUs (Intel Xeon).", "Together these used 19 vCPU-minutes."]}}